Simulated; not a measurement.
{"property": "core-level binding energies and their shifts (XPS)", "surface": "bare NiAl(110)", "species": "InCl3 (indium trichloride), adsorbed whole. Its In is bonded to 1 Ni of the surface; 2 of its Cl are each bonded to 1 Al of the surface.", "structure_from": "r²SCAN+rVV10 in our DFT code relaxed it, after a search with a learned potential. It's the lowest structure found in which the adsorbate stays whole, and its reactions, which may lead lower, weren't searched for. In that functional it lies at -2.58 eV from the clean slab and the free adsorbate.", "series": ["Core levels after adsorption of the compounds MCl3 on bare NiAl(110), changing the central atom M", "Core levels after adsorption of InCl3 on bare silicides and aluminides, changing the compound"], "slab": "The slab was cut from the bulk crystal, with 4 atomic layers. The lowest 2 are held at the bulk's places. Here its cell has 32 Ni, 32 Al, In and 3 Cl in all, on 0.92 nm², which makes 1.08 of the added species per nm².", "definition": "A binding energy is the energy that takes one electron out of that atom's core shell, with the other electrons relaxed and the nuclei held, as in the main line of an X-ray photoelectron spectrum (XPS). It counts from the Fermi level. For a shift from a gas, the clean face's work function is added. A shift is this line less the other, so that a positive one is a higher binding energy. Its initial-state part is the change in the depth of the shell's Kohn–Sham level without a hole, and its final-state part is the rest, which is negative where the hole is better screened. Satellites, multiplets and vibrations are left out.", "method": "Plane-wave PAW DFT in VASP 6.6.1, in r²SCAN, RPBE and PBEsol, all on that one structure, with a cutoff of 450 eV, real-space projectors, Gaussian smearing of 0.15 eV, a Γ-centred 3×3 mesh, and the Coulomb kernel cut off across the vacuum. The PAW files are Ni, Al_GW, In_d and Cl_GW. Each energy is the difference of two self-consistent total energies, with and without the hole (ΔSCF). The hole is spherical and has no spin, and the rest of the core is frozen. The runs have no spin. The electron goes to the Fermi level. Our own classical correction, for a charge and its mirror image with the calculated dipole, takes out the repulsion of the hole's periodic images. Charges are Bader's, from critic2, and count the hole's own. They're only a rough guide to a shift, since a hole makes its atom's basin swell, and the border between two atoms of one element moves easily. So a species' gain of Bader electrons overstates what the hole draws from the slab, most of all where its atom is bonded to the surface. A bond here is a distance within about 0.4 Å of the sum of two covalent radii.", "scale": "The calculation gives only differences, so each functional is made to match one measured line of each element, which no shift depends on: In 3d5/2 at 443.9 eV from the Fermi level in indium (as given by the X-Ray Data Booklet); Cl 2p3/2 at 207.39 eV in HCl gas (as given by Beach, 1985); Ni 2p3/2 at 852.8 eV from the Fermi level in NiAl (as given by Hsu et al., 1988); Al 2p3/2 at 72.7 eV from the Fermi level in aluminium (as given by Preobrajenski et al., 2021).", "known_errors": "Our lab check was on faces of metals, clean and with atoms or small molecules. r²SCAN missed 19 measured shifts of the substrate's own top atoms by 0.07 eV on average, or 20% of their mean size (RPBE by 0.06 eV and PBEsol by 0.06 eV), and by 0.1 at most, and had the right sign in 15 of the 15 of 0.2 eV or more. It missed 34 binding energies by 0.20 eV on average, or 0.05% (RPBE by 0.26 eV and PBEsol by 0.27 eV), and by 0.7 at most. In a change of those from one species or surface to another it missed by 0.29 eV, or 23% of the changes' mean size. That met our own marks. It had no case like this one, with such a species on this sort of substrate, so these values' errors may be larger. The scale of In and Al is set in a metallic crystal, and carries over to other materials less well. On such scales r²SCAN's binding energies of gases were off from measurements by -0.1 to +0.1 eV for Sn, -1.2 to -0.3 eV for Ti, -1.1 to -0.3 eV for Cr, +0.3 to +0.4 eV for Fe and +0.2 to +0.9 eV for Co (at most 0.3%), and no other element was tested. A distance between such a line and another element's has that error too, and shifts between like compounds should be surer. On the molecules by which we chose the PAW files, r²SCAN's shifts differed on average from those of all-electron PySCF, whose whole core relaxes, by 0.04 eV for In (2%; 3 molecules; 0.08 eV in the final-state part alone), 0.09 eV for Cl (3%; 7 molecules; 0.03 eV in the final-state part alone), 0.08 eV for Ni (8%; 3 molecules; 0.23 eV in the final-state part alone) and 0.15 eV for Al (6%; 6 molecules; 0.09 eV in the final-state part alone). In tests on Al, Cu or Ru, a line moved by 0.02 eV on average and 0.07 at most with the holes twice as far apart, at the same coverage (6 holes, in PBEsol); by 0.01 eV on average and 0.02 at most with a finer k-mesh (6 holes, in PBEsol); by 0.04 eV on average and 0.14 at most with a cutoff of 600 eV and exact projectors (6 holes, in r²SCAN). At the top of a tall species the holes' distance moved one by 0.11 eV. No thicker slab of a metal was tested. No shift of a surface species from a free molecule was checked against measurements, and such a one also has the error of the face's vacuum level. The lines are for this coverage, and include the field of the species in the other cells. In three PBEsol tests outside metals, a quarter of the coverage moved a line by 0.14 to 0.37 eV, or 14 to 27% of the species' change to the vacuum level. A line also depends on its structure: bonds 0.02 Å shorter moved one molecule's Hf 4f by 0.22 eV.", "substrate": {"about": "Its own lines are of a hole in a supercell of 128 atoms of the bulk crystal, at the slab's calculated lattice. The scales' crystals have lattices of their own, so even a pure metal's line can differ a little from the one that sets its scale.", "binding_energy_eV": {"Ni 2p3/2": {"r²SCAN": 852.87, "RPBE": 852.87, "PBEsol": 852.87}, "Al 2p3/2": {"r²SCAN": 72.42, "RPBE": 72.48, "PBEsol": 72.46}}, "clean_face's_work_function_eV": {"r²SCAN": 4.83, "RPBE": 4.62, "PBEsol": 4.81}, "work_function_with_the_species_in_r²SCAN_eV": 5.71}, "lines": [{"line": "In 3d5/2", "atom": "In1", "which_is": "In in InCl3, bonded to 3 Cl, and to Ni of the surface", "atoms_like_it_with_itself": 1, "bond_lengths_ang": {"Cl": [2.32, 2.64, 2.64], "surface Ni": [2.45]}, "height_over_the_clean_face's_outermost_heavy_atom_ang": 2.2, "binding_energy_eV": {"r²SCAN": 444.47, "RPBE": 444.39, "PBEsol": 444.37}, "shifts": [{"from": "free InCl3's In bonded to 3 Cl", "eV": {"r²SCAN": -4.0, "RPBE": -4.05, "PBEsol": -3.98}, "initial-state_part_in_r²SCAN_eV": -1.16, "final-state_part_in_r²SCAN_eV": -2.84}], "in_r²SCAN": {"bader_charge_without_and_with_the_hole_e": [1.12, 1.25], "species'_gain_of_bader_electrons_with_the_hole": 0.84, "correction_for_the_hole's_images_already_included_eV": -0.02}}, {"line": "Cl 2p3/2", "atom": "Cl2", "which_is": "Cl in InCl3, bonded to In, and to Al of the surface", "atoms_like_it_with_itself": 2, "bond_lengths_ang": {"In": [2.64], "surface Al": [2.32]}, "height_over_the_clean_face's_outermost_heavy_atom_ang": 2.5, "binding_energy_eV": {"r²SCAN": 198.29, "RPBE": 198.32, "PBEsol": 198.34}, "shifts": [{"from": "free InCl3's Cl bonded to In", "eV": {"r²SCAN": -2.81, "RPBE": -2.9, "PBEsol": -2.81}, "initial-state_part_in_r²SCAN_eV": -0.3, "final-state_part_in_r²SCAN_eV": -2.51}], "in_r²SCAN": {"bader_charge_without_and_with_the_hole_e": [-0.74, -0.08], "species'_gain_of_bader_electrons_with_the_hole": 0.5, "correction_for_the_hole's_images_already_included_eV": -0.03}}, {"line": "Cl 2p3/2", "atom": "Cl3", "which_is": "Cl in InCl3, bonded to In", "atoms_like_it_with_itself": 1, "bond_lengths_ang": {"In": [2.32]}, "height_over_the_clean_face's_outermost_heavy_atom_ang": 4.3, "doubt": "The hole draws much of an electron from the slab, although it lies over 4 Å above the surface. That state may be weak in a spectrum, whose main line would then lie higher.", "binding_energy_eV": {"r²SCAN": 198.08, "RPBE": 198.11, "PBEsol": 198.09}, "shifts": [{"from": "free InCl3's Cl bonded to In", "eV": {"r²SCAN": -3.02, "RPBE": -3.11, "PBEsol": -3.06}, "initial-state_part_in_r²SCAN_eV": -1.13, "final-state_part_in_r²SCAN_eV": -1.89}], "in_r²SCAN": {"bader_charge_without_and_with_the_hole_e": [-0.56, 0.06], "species'_gain_of_bader_electrons_with_the_hole": 0.67, "correction_for_the_hole's_images_already_included_eV": -0.19}}, {"line": "Ni 2p3/2", "atom": "Ni4", "which_is": "surface Ni bonded to 6 Al and 4 Ni, and to In of the species", "atoms_like_it_with_itself": 1, "bond_lengths_ang": {"Al": [2.37, 2.39, 2.49, 2.49, 2.55, 2.55], "Ni": [2.73, 2.73, 2.83, 2.97], "species In": [2.45]}, "height_over_the_clean_face's_outermost_heavy_atom_ang": -0.2, "binding_energy_eV": {"r²SCAN": 853.07, "RPBE": 853.02, "PBEsol": 853.01}, "shifts": [{"from": "the substrate's own line", "eV": {"r²SCAN": 0.19, "RPBE": 0.15, "PBEsol": 0.14}, "initial-state_part_in_r²SCAN_eV": 0.17, "final-state_part_in_r²SCAN_eV": 0.02}], "in_r²SCAN": {"bader_charge_without_and_with_the_hole_e": [-1.88, -1.09], "correction_for_the_hole's_images_already_included_eV": 0.0}}, {"line": "Al 2p3/2", "atom": "Al5", "which_is": "surface Al bonded to 6 Ni and 2 Al, and to Cl of the species", "atoms_like_it_with_itself": 2, "bond_lengths_ang": {"Ni": [2.5, 2.51, 2.54, 2.55, 2.67, 2.68], "Al": [2.89, 2.91], "species Cl": [2.32]}, "height_over_the_clean_face's_outermost_heavy_atom_ang": 0.2, "binding_energy_eV": {"r²SCAN": 72.9, "RPBE": 72.93, "PBEsol": 72.92}, "shifts": [{"from": "the substrate's own line", "eV": {"r²SCAN": 0.47, "RPBE": 0.46, "PBEsol": 0.46}, "initial-state_part_in_r²SCAN_eV": 0.59, "final-state_part_in_r²SCAN_eV": -0.12}], "in_r²SCAN": {"bader_charge_without_and_with_the_hole_e": [1.76, 0.37], "correction_for_the_hole's_images_already_included_eV": 0.0}}], "agreement_of_the_functionals": {"shifts_whose_sign_they_agree_on": 5, "shifts_whose_sign_they_disagree_on": 0, "their_mean_span": "0.06 eV, or 3% of the shifts' mean size"}, "clean_face's_top_atoms'_binding_energies_in_r²SCAN_eV": ["Al bonded to 6 Ni and 4 Al, 0.0 Å deep: 72.25", "Ni bonded to 6 Al and 4 Ni, 0.2 Å deep: 852.50", "Al bonded to 8 Ni and 6 Al, 2.1 Å deep: 72.27", "Ni bonded to 8 Al and 6 Ni, 2.1 Å deep: 852.83"], "structure": {"about": "In Å, with z along the outward normal. The atoms with lines are numbered, and the rest of the species and the slab's nearest atoms follow.", "cell_ang": [[11.43, 0.0, 0.0], [-5.715, 8.082, 0.0], [0.0, 0.0, 21.0]], "atoms": ["In1 0.00 0.00 0.00", "Cl2 1.73 -1.97 0.28", "Cl3 -1.13 0.00 2.02", "Ni4 0.17 -0.01 -2.44", "Al5 1.67 2.02 -2.04", "Cl 1.74 1.96 0.28", "Al 1.67 -2.03 -2.04", "Al -1.22 -0.01 -4.36", "Al 1.66 -0.01 -4.31", "Al -1.23 -2.05 -2.28", "Al -1.23 2.04 -2.28", "Ni 3.10 4.03 -2.46", "Ni 0.22 4.03 -2.45", "Ni 3.14 0.00 -2.46", "Ni 0.24 2.00 -4.30", "Ni 3.08 2.02 -4.32", "Ni 0.25 -2.01 -4.30", "Ni -2.65 -0.01 -2.43", "Al 4.55 2.02 -2.24", "Al 1.65 4.03 -4.33"]}, "run_times": ["the ground state of a slab in VASP, in PBEsol and then RPBE and then r²SCAN (68 atoms): 1,448 s on 16 vCPUs (AMD EPYC).", "a core hole of a slab in VASP, in PBEsol and then RPBE and then r²SCAN, 5 runs (68 atoms): 970 to 1,811 s each on 16 vCPUs (AMD EPYC, Intel Xeon)."]}